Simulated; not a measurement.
{"material": "amorphous Si₃₈N₂₉H₂₀C₁₃ at 2.526 g/cm³", "family": "covalent amorphous films", "design": {"base": "Si", "second": "C", "second_percent": 13, "third": "N", "third_percent": 29, "fourth": "H", "fourth_percent": 20, "packing": 95}, "nominal_atomic_percent": {"C": 13.0, "H": 20.0, "N": 29.0, "Si": 38.0}, "method": "One cell of this glass, which learned potentials quenched from the melt and DFT then relaxed. One cell's values scatter about the glass's. Springs hindered gas molecules from forming while it was hot, and where there is Si they also hinder any O from bonding to C or H. The density is an input. So fast a quench leaves far more dangling bonds than a real film has, and the composition may really crystallise or unmix. VASP then calculated the cells in r²SCAN+rVV10 at one k-point, without spin. A cell counts as relaxed if no force is over 0.15 eV/Å. A learned potential proposes how the ions follow a strain or a field, and directions in which it slides are pinned. That can leave one cell's modulus a fifth too high. The moduli are Voigt's averages, an upper bound. Neighbours are counted within 0.4 Å of the sum of their covalent radii but not across four-membered rings, and their means are over the atoms other than hydrogen. The mean bond length averages each kind of bond's median, and leaves out bonds to hydrogen. The formation energy is from the elements' crystals and molecules, whose runs had their own cutoff and k-meshes, with no correction. The electrons' responses are plain r²SCAN's. The spectrum is of independent electrons on a finer mesh, with the empty bands raised by HSE06's shift. The index is at 633 nm, from ε∞ in a finite field, with that spectrum's dispersion. A defect's absorption can pull a cell's index below √ε∞.", "check_against_measurements": {"summary": "Against measurements on deposited films, at their measured densities, this method's mean error, and its root-mean-square error in a change, were: Young's modulus 15% high and 31% (9 cases, and 4 with no value); index 31% high and 76% (10 cases, and 7 with no value); dielectric constant κ 4% low and 23% (13 cases, and 1 with no value). Over amorphous materials of all sorts, they were 1% high and 2% for 50 bond lengths, and 1% high and 13% for 53 coordination numbers. The index did no better than predicting no change. No formation energy or thermal conductivity was compared.", "properties": {"Young's modulus": {"bar": "missed, with an error in a change of 31%, against a bar of 22% and 143% for predicting no change", "least_change_taken_as_resolved": "37%"}, "dielectric constant κ": {"bar": "missed, with an error in a change of 23%, against a bar of 15% and 40% for predicting no change", "least_change_taken_as_resolved": "27%"}, "mean bond length": {"bar": "missed, with an error in a change of 2.7% among films, against a bar of 2% and 22% for predicting no change", "least_change_taken_as_resolved": "4%"}, "mean coordination number": {"bar": "missed, with an error in a change of 13% (15% among films), against a bar of 10% and 69% for predicting no change", "least_change_taken_as_resolved": "17%"}}, "failed": {"refractive index": "an error in a change of 76%, against a bar of 3.5% and 18% for predicting no change"}}, "atoms_in_the_cell": {"C": 15, "H": 23, "N": 33, "Si": 43}, "density_g_per_cm3": 2.526, "youngs_modulus_gpa": 165.932, "mean_coordination": 3.571, "mean_bond_length_angstrom": 1.805, "formation_energy_ev_per_atom": -0.434, "pressure_gpa": -1.009, "bulk_modulus_gpa": 106.537, "shear_modulus_gpa": 66.886, "hse06_gap_between_levels_at_gamma_ev": 1.712, "failures": ["It gave no response to a field. Its ε∞ was very uneven or far too large, as a level in the gap can make it, and is left out."], "structure_from_the_learned_potential": {"cubic_cell_side_angstrom": 10.719, "positions_angstrom": {"C": [[3.251, 6.574, 7.448], [0.515, 3.604, 0.154], [5.289, 10.523, 10.564], [4.476, 2.768, 7.162], [9.133, 10.085, 4.667], [4.622, 3.92, 6.095], [4.78, 8.807, 7.836], [9.347, 2.461, 4.196], [8.621, 4.719, 9.85], [6.58, 6.16, 7.522], [2.033, 7.867, 2.395], [7.38, 3.553, 7.275], [2.305, 1.76, 9.066], [3.974, 10.362, 2.76], [6.394, 2.371, 3.002]], "H": [[8.617, 5.896, 3.21], [8.839, 1.493, 9.826], [1.175, 2.996, 4.931], [0.841, 0.932, 0.442], [6.687, 3.487, 0.73], [6.753, 8.773, 4.011], [6.484, 9.496, 2.004], [8.405, 3.698, 6.911], [3.288, 1.45, 9.478], [9.209, 0.617, 1.932], [0.588, 1.801, 2.359], [6.001, 4.352, 9.444], [5.755, 5.546, 0.521], [1.69, 10.445, 1.433], [2.988, 3.472, 3.53], [6.175, 6.237, 2.796], [4.653, 3.523, 5.07], [4.985, 6.703, 9.601], [6.806, 5.139, 5.016], [5.012, 3.793, 0.559], [0.937, 9.126, 7.075], [7.47, 4.584, 3.556], [4.917, 0.808, 0.125]], "N": [[7.884, 1.873, 9.805], [4.745, 7.779, 1.247], [8.345, 9.929, 10.301], [0.001, 0.157, 8.834], [1.798, 9.683, 6.968], [0.298, 8.892, 0.178], [5.414, 10.709, 5.756], [3.01, 2.4, 1.029], [2.128, 4.065, 6.967], [7.749, 7.047, 0.972], [2.567, 9.672, 9.549], [7.333, 8.839, 6.585], [3.175, 4.38, 9.551], [3.42, 8.515, 5.075], [8.758, 1.223, 6.977], [9.537, 7.08, 7.299], [0.576, 5.484, 8.607], [3.132, 5.276, 1.659], [6.586, 0.371, 8.2], [5.318, 2.085, 2.587], [10.165, 6.228, 1.15], [0.636, 4.539, 3.038], [10.44, 4.969, 5.734], [0.326, 1.059, 6.119], [9.871, 8.274, 2.662], [10.494, 3.089, 8.069], [3.125, 0.68, 5.38], [9.003, 3.301, 1.734], [8.471, 7.164, 5.106], [2.369, 6.967, 10.358], [0.545, 7.7, 4.969], [2.674, 5.813, 4.563], [1.168, 10.111, 3.954]], "Si": [[5.108, 9.509, 1.473], [0.018, 3.764, 4.484], [4.145, 10.155, 4.657], [1.567, 2.156, 0.054], [5.024, 6.999, 8.165], [6.094, 6.669, 1.378], [10.306, 1.415, 7.629], [2.171, 7.466, 4.3], [7.943, 3.246, 3.284], [3.635, 1.583, 2.507], [3.189, 5.164, 6.135], [6.276, 4.677, 6.296], [10.585, 4.484, 1.515], [7.164, 4.769, 8.647], [2.396, 5.821, 9.029], [8.022, 3.324, 0.193], [4.204, 10.125, 8.975], [2.402, 4.776, 3.185], [9.849, 1.811, 2.5], [10.416, 7.084, 8.725], [1.753, 0.064, 8.544], [0.506, 4.379, 7.157], [7.899, 8.86, 4.945], [0.362, 7.83, 1.549], [3.577, 3.988, 0.513], [9.409, 0.945, 5.392], [3.256, 8.397, 6.814], [10.457, 9.101, 4.094], [8.927, 6.432, 10.5], [7.429, 1.82, 7.827], [7.878, 7.258, 6.793], [1.567, 0.093, 5.504], [8.88, 6.949, 2.267], [9.924, 9.888, 10.017], [1.512, 8.329, 9.74], [10.047, 6.695, 5.666], [2.23, 9.763, 2.593], [3.072, 3.185, 8.184], [6.101, 9.845, 7.063], [7.018, 0.126, 9.865], [10.376, 4.115, 9.45], [4.247, 1.05, 6.723], [3.175, 6.977, 1.211]]}}, "structure_relaxed_by_dft": {"cubic_cell_side_angstrom": 10.719, "positions_angstrom": {"C": [[3.253, 6.561, 7.441], [0.553, 3.594, 0.133], [5.22, 10.54, 10.55], [4.541, 2.771, 7.163], [9.113, 10.09, 4.638], [4.676, 3.923, 6.097], [4.772, 8.801, 7.847], [9.338, 2.466, 4.171], [8.668, 4.745, 9.841], [6.57, 6.172, 7.524], [2.051, 7.857, 2.408], [7.435, 3.588, 7.244], [2.336, 1.751, 9.067], [3.941, 10.371, 2.747], [6.313, 2.468, 3.274]], "H": [[8.713, 5.795, 3.274], [8.749, 1.487, 9.838], [1.152, 2.949, 4.935], [0.91, 0.888, 0.456], [6.712, 3.572, 0.797], [6.712, 8.768, 3.991], [6.467, 9.571, 2.017], [8.456, 3.703, 6.864], [3.336, 1.442, 9.433], [9.182, 0.626, 1.884], [0.587, 1.792, 2.366], [6.071, 4.33, 9.439], [5.758, 5.496, 0.646], [1.619, 10.428, 1.44], [3.037, 3.443, 3.559], [6.194, 6.347, 2.895], [4.685, 3.532, 5.065], [4.997, 6.669, 9.622], [6.855, 5.185, 4.982], [5.043, 3.744, 0.525], [0.944, 9.137, 7.085], [7.468, 4.614, 3.371], [4.836, 0.825, 0.1]], "N": [[7.814, 1.927, 9.794], [4.77, 7.784, 1.24], [8.262, 10.006, 10.358], [10.665, 0.241, 8.848], [1.803, 9.699, 6.982], [0.259, 8.858, 0.205], [5.385, 10.699, 5.753], [3.006, 2.403, 1.067], [2.166, 3.997, 6.904], [7.791, 6.985, 1.041], [2.521, 9.677, 9.552], [7.312, 8.838, 6.562], [3.208, 4.387, 9.527], [3.427, 8.522, 5.076], [8.709, 1.23, 6.953], [9.505, 7.019, 7.325], [0.658, 5.416, 8.574], [3.175, 5.264, 1.657], [6.55, 0.377, 8.187], [5.331, 2.108, 2.649], [10.205, 6.19, 1.168], [0.68, 4.494, 3.022], [10.485, 4.967, 5.718], [0.289, 1.048, 6.11], [9.91, 8.2, 2.722], [10.488, 3.093, 8.031], [3.1, 0.698, 5.367], [9.057, 3.314, 1.702], [8.492, 7.184, 5.102], [2.392, 6.956, 10.356], [0.569, 7.69, 5.003], [2.717, 5.796, 4.55], [1.162, 10.096, 3.979]], "Si": [[5.1, 9.521, 1.453], [0.022, 3.753, 4.472], [4.118, 10.159, 4.659], [1.571, 2.133, 0.051], [5.01, 6.991, 8.183], [6.121, 6.671, 1.443], [10.256, 1.428, 7.63], [2.188, 7.45, 4.31], [7.926, 3.238, 3.253], [3.751, 1.556, 2.416], [3.214, 5.14, 6.132], [6.332, 4.695, 6.263], [10.619, 4.45, 1.503], [7.226, 4.789, 8.627], [2.34, 5.808, 9.014], [8.026, 3.369, 0.192], [4.168, 10.108, 8.983], [2.44, 4.745, 3.172], [9.838, 1.81, 2.47], [10.152, 7.595, 8.799], [1.66, 0.085, 8.595], [0.555, 4.379, 7.158], [7.872, 8.865, 4.921], [0.372, 7.821, 1.552], [3.605, 3.989, 0.481], [9.382, 0.956, 5.38], [3.254, 8.387, 6.822], [10.454, 9.078, 4.129], [8.984, 6.434, 10.534], [7.368, 1.848, 7.796], [7.872, 7.259, 6.782], [1.544, 0.105, 5.519], [8.936, 6.87, 2.338], [9.731, 9.633, 9.71], [1.485, 8.314, 9.809], [10.062, 6.681, 5.703], [2.186, 9.753, 2.599], [3.103, 3.184, 8.173], [6.09, 9.846, 7.063], [6.966, 0.157, 9.874], [10.444, 4.156, 9.41], [4.239, 1.063, 6.694], [3.195, 6.97, 1.205]]}}, "run_times": ["melt and quenches on learned NEPs in LAMMPS, and an anneal on PET-MAD-S 1.6, 6 runs (114 to 117 atoms): 5,116 to 7,270 s each on 4 vCPUs (AMD EPYC).", "r²SCAN+rVV10 relaxation in VASP, 6 runs (114 to 117 atoms): 743 to 1,574 s each on 16 vCPUs (AMD EPYC).", "r²SCAN response to a field in VASP, 4 runs (114 to 117 atoms): 590 to 1,457 s each on 16 vCPUs (AMD EPYC, Intel Xeon).", "r²SCAN+rVV10 force constants in VASP, 4 runs (114 to 117 atoms): 581 to 961 s each on 16 vCPUs (AMD EPYC, Intel Xeon).", "r²SCAN+rVV10 elastic constants in VASP, 6 runs (114 to 117 atoms): 637 to 1,759 s each on 16 vCPUs (AMD EPYC, Intel Xeon).", "HSE06 levels in VASP, 4 runs (114 to 117 atoms): 97 to 132 s each on 16 vCPUs (AMD EPYC).", "r²SCAN optical spectrum in VASP, 4 runs (114 to 117 atoms): 334 to 435 s each on 16 vCPUs (AMD EPYC)."]}